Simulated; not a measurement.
{"formula": "CuWO4", "space_group": "P2/c", "property": "electronic permittivity and Born charges", "method": {"name": "HSE06 perturbation theory, with the ions held, on the structure from r²SCAN, in its magnetic order", "program": "dft", "known_error": "In our tests of HSE06 on 15 magnetic insulators, beside four in which it gave no value or didn't finish, the electronic permittivity was typically 6% from the measured one, and no crystal's mean error was much over 10%, except in two compounds of Eu, whose values were 20 and 51% too high."}, "notes": ["The indices and the reflectance, at normal incidence, hold well below the gap and above the vibrations, and the polarisability is by Clausius and Mossotti's relation. A single permittivity is a mean over directions, and the single index and the reflectance follow from the mean electronic permittivity. The principal indices are listed lowest first, and the birefringence is their spread.", "Tensors have x along a and y in the plane of a and b, and a Born tensor is that of the atom at its site's listed position, with a row for each direction of the field. An element's sites are numbered in the structure's order.", "The structure's stability wasn't tested in HSE06.", "The values leave out spin–orbit coupling.", "The remaining notes are on the crystal's structure and ground state.", "r²SCAN can choose the wrong magnetic order, or give one to a crystal that really has none."], "caution": "Some of these results are doubtful; see the notes after them.", "values": {"electronic_permittivity": 5.0, "refractive_index": 2.24, "principal_refractive_indices": [2.208, 2.233, 2.27], "birefringence": 0.062, "reflectance_below_the_gap": 0.146, "electronic_polarisability_Å3_per_formula_unit": 8.89, "electronic_permittivity_tensor": [[5.09, 0, 0.11], [0, 4.99, 0], [0.11, 0, 4.93]], "born_charges_e": [{"site": "Cu", "mean": 2.68, "tensor": [[3.25, 0, 0.34], [0, 2.65, 0], [0.27, 0, 2.14]]}, {"site": "W", "mean": 6.5, "tensor": [[5.82, 0, -0.43], [0, 6.46, 0], [-0.25, 0, 7.24]]}, {"site": "O1", "mean": -2.16, "tensor": [[-2.64, -1.5, 0.7], [-1.45, -2.4, 0.51], [0.77, 0.45, -1.44]]}, {"site": "O2", "mean": -2.43, "tensor": [[-1.89, -0.52, -0.66], [-0.6, -2.15, 0.7], [-0.78, 0.73, -3.25]]}]}, "measured": ["Measured on CuWO4 (P-1): electronic permittivity 4.5 (along c, fit to index dispersion from interference fringes)."], "structure": {"cell": {"a": 4.681, "b": 5.512, "c": 5.071, "beta": 95.15}, "sites": [["Cu", "2e", 0, 0.1639, 0.25], ["W", "2f", 0.5, 0.6854, 0.25], ["O", "4g", 0.2492, 0.1091, 0.8701], ["O", "4g", 0.2802, 0.3923, 0.4213]], "relaxed_in": "r²SCAN", "starting_structure": "a calculated one from the Materials Project"}, "ground_state": {"method": "r²SCAN", "program": "dft", "energy_above_hull_meV_per_atom": 16, "magnetic_order": "antiferromagnetic"}, "notes_on_the_results": {"notes": ["Where the gap without exact exchange is narrow or closed, as it is here, HSE06's electronic permittivity can be far off.", "The remaining notes are on the crystal's structure and ground state.", "Another structure of this formula, a measured one (COD 2101692) in space group P-1, lies 11 meV per atom below the crystal.", "Without a U, the gap in r²SCAN of a compound with moments on an open d shell can be several times too narrow."]}, "run_times": {"this_property": ["HSE06 single point (24 atoms, 30 k-points, spin-polarised): 5.3 min on 16 vCPUs (AMD EPYC).", "HSE06 DFPT permittivity and Born charges with their ground state (24 atoms, 30 k-points, spin-polarised): 56 min on 16 vCPUs (AMD EPYC).", "Together these used 16 vCPU-hours."]}}